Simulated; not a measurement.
{"formula": "TlAsSe2", "space_group": "P2_1/c", "property": "relaxed structure and ground state", "method": {"name": "SCAN", "program": "VASP 6.6.1", "in_general": "The crystal is relaxed with density functional theory in VASP, a plane-wave PAW code, using SCAN, a meta-GGA functional, with spin. DFT starts from a learned potential's guess (PET-MAD or PET-OMat) where that lies near the starting structure, and from the starting structure too where the guess goes far. A few collinear magnetic orders are tried wherever a moment survives, and the relaxation keeps the starting symmetry unless such an order lowers it. All this is at 0 K, for perfectly ordered crystals, without zero-point energy, spin–orbit coupling, a Hubbard U or long-range dispersion forces. VASP gives the energies, forces and stresses, and our own optimiser moves the atoms and the cell, with the stress corrected for the finite cutoff.", "caveats": ["Spin–orbit coupling, which is left out, may narrow this gap. In our tests on 202 insulators with thallium, pooled over methods from PBE and r²SCAN to hybrids and G₀W₀, it took 0.15 eV off the gap in the median, and up to 1.0."]}, "values": {"volume_Å3_per_atom": 28.47, "density_g_per_cm3": 6.38, "formation_energy_eV_per_atom": -0.263, "band_gap_eV": 1.29, "least_direct_gap_eV": 1.29, "magnetic_order": "none"}, "structure": {"cell": {"a": 6.325, "b": 24.101, "c": 12.633, "beta": 108.91}, "sites": [["Tl", "4e", 0.0538, 0.1781, 0.2698], ["Tl", "4e", 0.1319, 0.5658, 0.6098], ["Tl", "4e", 0.1568, 0.0797, 0.6222], ["Tl", "4e", 0.321, 0.1707, 0.995], ["As", "4e", 0.218, 0.7115, 0.0081], ["As", "4e", 0.3586, 0.6886, 0.7518], ["As", "4e", 0.4096, 0.5511, 0.3536], ["As", "4e", 0.42, 0.0536, 0.3934], ["Se", "4e", -0.0112, 0.6908, 0.7606], ["Se", "4e", 0.1571, 0.6923, 0.4849], ["Se", "4e", 0.218, 0.0598, 0.161], ["Se", "4e", 0.2316, 0.5608, 0.1472], ["Se", "4e", 0.3518, 0.0452, 0.8705], ["Se", "4e", 0.3476, 0.544, 0.891], ["Se", "4e", 0.4436, 0.1957, 0.5429], ["Se", "4e", 0.4342, 0.7154, 0.2174]], "relaxed_in": "SCAN", "starting_structure": "a measured one from the Crystallography Open Database", "before_relaxation": {"space_group": "P2_1/c", "cell": {"a": 6.243, "b": 23.633, "c": 12.356, "beta": 106.66}, "sites": [["Tl", "4e", 0.0498, 0.1782, 0.2779], ["Tl", "4e", 0.1452, 0.5642, 0.6038], ["Tl", "4e", 0.152, 0.0743, 0.6166], ["Tl", "4e", 0.3366, 0.1716, 0.9951], ["As", "4e", 0.2152, 0.7027, 0.0051], ["As", "4e", 0.3765, 0.6894, 0.7474], ["As", "4e", 0.4101, 0.554, 0.3598], ["As", "4e", 0.4202, 0.0562, 0.3914], ["Se", "4e", 0.0105, 0.6903, 0.7627], ["Se", "4e", 0.1473, 0.6957, 0.4812], ["Se", "4e", 0.2256, 0.065, 0.1639], ["Se", "4e", 0.2292, 0.5674, 0.1479], ["Se", "4e", 0.3398, 0.0442, 0.8714], ["Se", "4e", 0.345, 0.5416, 0.885], ["Se", "4e", 0.4364, 0.1938, 0.5487], ["Se", "4e", 0.4432, 0.7148, 0.2196]]}}, "measured": ["Measured at an unlisted temperature: a = 6.243 Å, b = 23.633 Å, c = 12.356 Å and β = 106.66° (Wacker and Kutoglu, Zeitschrift für Kristallographie - New Crystal Structures, 2003; COD 8100311). The relaxed volume is 4.3% larger. In the measured cell, the relaxed fractional coordinates put every atom within 0.22 Å of its measured place."], "notes_on_the_results": {"notes": ["Relaxed TlAsSe₂: space group P2_1/c, 64 atoms in the primitive cell, 28.47 Å³ per atom, 6.38 g/cm³", "Neighbours: Tl1 and Tl3 have 7 Se at 3.08 to 3.68 Å. Tl2 has 6 Se at 3.11 to 3.46 Å, 1 As at 3.52 Å and 1 Tl at 3.73 Å [1 more Se at 3.83 Å]. Tl4 has 7 Se at 3.16 to 3.62 Å and 1 Tl at 3.73 Å. As1 and As3 have 3 Se at 2.35 to 2.55 Å [AsSe₃ trigonal pyramid]. As2 has 3 Se (1 at 2.38, 1 at 2.43 and 1 at 2.49 Å) and 1 Tl at 3.52 Å. As4 has 4 Se at 2.40 to 2.80 Å. Se1 has 1 As at 2.38 Å and 3 Tl (1 at 3.18, 1 at 3.22 and 1 at 3.33 Å). Se2 and Se5 have 1 As at 2.35 to 2.37 Å and 4 Tl at 3.08 to 3.46 Å. Se3 has 2 As at 2.43 and 2.80 Å (87° apart) and 4 Tl at 3.11 to 3.59 Å. Se4, Se6, Se7 and Se8 have 2 As at 2.40 to 2.65 Å (92 to 99° apart) and 3 Tl at 3.26 to 3.68 Å.", "DFT ends in this structure both from the starting structure and from a learned potential's guess.", "Formation energy: −0.263 eV per atom, from hcp Tl (space group P6_3/mmc), grey As (space group R-3m) and trigonal Se (space group P3_121).", "Magnetism: no moments survive from a start with parallel spins.", "Band gap (SCAN): 1.29 eV, direct, at a point near k = (0.5, 0.34, 0). Spin–orbit coupling, which is left out, may narrow this gap. In our tests on 202 insulators with thallium, pooled over methods from PBE and r²SCAN to hybrids and G₀W₀, it took 0.15 eV off the gap in the median, and up to 1.0. Here k is in the reciprocal axes of the conventional cell."]}, "run_times": {"this_calculation": ["The learned potential PET-MAD, first guess at the structure, which DFT may not use (64 atoms): 17 s on 4 vCPUs (Intel Xeon).", "VASP, SCAN single point, 2 runs (64 atoms, 6 k-points, spin-polarised, light settings): 35 to 37 min each on 16 vCPUs (AMD EPYC).", "The learned potential PET-OMat, finite-difference Hessian to precondition DFT's relaxation, 4 runs (64 atoms): 16 to 28 s each on 4 vCPUs, summing to 90 s.", "VASP, SCAN relaxation, 4 runs (64 atoms): from 55 min (12 k-points, 3 steps) to 3.8 h (6 k-points, 8 steps) on 32 vCPUs (AMD EPYC), summing to 7.9 h.", "VASP, SCAN single point with band energies (64 atoms, 8 k-points, bands at 134 k-points): 3.3 h on 32 vCPUs (AMD EPYC).", "Together these used 378 vCPU-hours."]}}